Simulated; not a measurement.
{"formula": "Sc6GeP2S3", "space_group": "C2/m", "property": "Bader charges", "method": {"name": "r²SCAN, with Bader's analysis of the density", "program": "our DFT code", "known_error": "In our tests on over 100 crystals, our DFT code's and VASP's mean charges of an element differed by 0.01 e in the median, and by about 0.3 e at most, in perchlorates, where our DFT code's match a calculation with all the electrons."}, "notes": ["Sites are numbered by element in the order of the structure's list, and are given only where an element's atoms differ by 0.05 e or more.", "A Bader charge is not an oxidation state: in a salt it's usually smaller, and in an alloy it also counts how the atoms share the space.", "Our own script averages the atoms' charges, and gives any maximum of the density on a bond between two like atoms of a non-metal or metalloid to those atoms.", "Electrons between the atoms, as in an electride, count as an atom's unless the density has a maximum there."], "structure": {"cell": {"a": 16.384, "b": 3.744, "c": 7.521, "beta": 103.56}, "sites": [["Sc", "4i", 0.1664, 0, 0.0893], ["Sc", "4i", 0.1697, 0, 0.5778], ["Sc", "4i", 0.4986, 0, 0.7496], ["Ge", "2a", 0, 0, 0], ["P", "4i", 0.3331, 0, 0.666], ["S", "2c", 0, 0, 0.5], ["S", "4i", 0.3327, 0, 0.1679]], "relaxed_in": "r²SCAN", "starting_structure": "a calculated one from the Alexandria database"}, "values": {"mean_charges_e": {"Sc": 1.67, "Ge": -1.82, "P": -1.85, "S": -1.5}, "charges_of_unlike_sites_e": {"Sc1": 1.67, "Sc2": 1.7, "Sc3": 1.64}, "mean_basin_volumes_Å3": {"Sc": 10.8, "Ge": 28.4, "P": 26.9, "S": 25.8}}, "ground_state": {"method": "r²SCAN", "program": "our DFT code", "energy_above_hull_meV_per_atom": 7, "magnetic_order": "none"}, "run_times": {"this_property": ["Our DFT code, r²SCAN single point with Bader charges (12 atoms, 450 k-points): 14 s on 16 vCPUs (AMD EPYC)."]}}